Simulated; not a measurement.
{"formula": "BaNb4O6", "space_group": "P4/mmm", "property": "core-level binding energy in X-ray photoemission", "of": {"line": "Ba 3d5/2"}, "method": {"name": "HSE06 without the valence electrons' spin–orbit coupling, with a core electron lifted to the Fermi level on one atom in a supercell of 44 atoms, and the valence electrons relaxed (ΔSCF)", "program": "dft", "known_error": "In our tests without moments, this calculation in HSE06 put 15 measured lines of elements past Ti too low by 0.4 to 2.8 eV, and in our runs it put the 3d lines of Ba and Cs about 5 eV below estimates that add r²SCAN's shift to the metal's measured line, so only differences between one element's crystals should be set against measurements."}, "notes": ["The energies are the calculation's own, with no measured line to set their scale. In the supercell, the DFT code's search for a lower state of the electrons was off. Satellites, vibrations and surfaces are left out."], "values": {"binding_energy_from_the_fermi_level_eV": 776.38, "counted_from": "the Fermi level"}, "structure": {"cell": {"a": 4.193, "c": 8.215}, "sites": [["Ba", "1a", 0, 0, 0], ["Nb", "2e", 0, 0.5, 0.5], ["Nb", "2h", 0.5, 0.5, 0.2536], ["O", "1b", 0, 0, 0.5], ["O", "1c", 0.5, 0.5, 0], ["O", "4i", 0, 0.5, 0.243]], "relaxed_in": "r²SCAN", "starting_structure": "a calculated one from the Materials Project"}, "ground_state": {"method": "r²SCAN", "program": "dft", "energy_above_hull_meV_per_atom": 0, "magnetic_order": "none"}, "notes_on_the_results": {"notes": ["The same calculation in plain r²SCAN gives 779.06 eV. Part of that difference is the core's own, and alike in all of the element's crystals.", "The energies include +0.06 eV, by which a finer search of the k-points moves their zero in the ground state's own functional."]}, "run_times": {"this_property": ["HSE06 single point (11 atoms, 144 k-points): 54 s on 16 vCPUs (AMD EPYC).", "HSE06 ΔSCF core-level binding energy from a ground state and a spin-polarised core-hole run (44 atoms, 36 k-points): 14 min on 32 vCPUs (AMD EPYC).", "r²SCAN single point (11 atoms, 144 k-points): 9 s on 4 vCPUs (AMD EPYC).", "r²SCAN ΔSCF core-level binding energy from a ground state and a spin-polarised core-hole run (44 atoms, 36 k-points): 81 s on 16 vCPUs (AMD EPYC).", "Together these used 8.1 vCPU-hours."]}}